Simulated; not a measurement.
{"material": "amorphous Al₄₉B₃₉Si₁₂ oxynitride with 35% N", "family": "silicate glasses and oxynitrides", "design": {"base": "Al", "second": "B", "second_percent": 39, "third": "Si", "third_percent": 12, "fourth": null, "fourth_percent": 0, "nitrogen": 35}, "nominal_atomic_percent": {"Al": 21.05, "B": 16.76, "N": 19.96, "O": 37.07, "Si": 5.16}, "method": "One cell of this glass, which learned potentials quenched from the melt and DFT then relaxed. One cell's values scatter about the glass's. Springs kept the hot anions from pairing. So fast a quench leaves more disorder than a real glass has, and the composition may really crystallise or unmix. VASP then calculated the cells in r²SCAN+rVV10 at one k-point, without spin. A cell counts as relaxed if no force is over 0.15 eV/Å. A learned potential proposes how the ions follow a strain or a field, and directions in which it slides are pinned. That can leave one cell's modulus a fifth too high. The moduli are Voigt's averages, an upper bound. Neighbours are counted within 1.32 times the cation's usual distance to its three nearest anions, and their means are over the cations. The mean bond length averages each kind of bond's median. The formation energy is from the elements' crystals and molecules, whose runs had their own cutoff and k-meshes, with no correction. The electrons' responses are plain r²SCAN's. The spectrum is of independent electrons on a finer mesh, with the empty bands raised by HSE06's shift. Tauc's line is fitted where α is 30,000 to 200,000 per cm, and no gap is given where it ends well below the cells' lowest transitions. The index is at 633 nm, from ε∞ in a finite field, with that spectrum's dispersion.", "check_against_measurements": {"summary": "Against measurements on dense films and bulk glasses of oxides and oxynitrides, this method's mean error, and its root-mean-square error in a change, were: density 1% low and 5% (45 cases); Young's modulus 18% low and 21% (29 cases); index 1% high and 3% (34 cases); dielectric constant κ 3% low and 37% (76 cases); Tauc gap 13% low and 23% (31 cases, and 1 with no value). Over amorphous materials of all sorts, they were 1% high and 2% for 50 bond lengths, and 1% high and 13% for 53 coordination numbers. No formation energy or thermal conductivity was compared.", "properties": {"density": {"bar": "met", "least_change_taken_as_resolved": "12%"}, "Young's modulus": {"bar": "missed, with an error in a change of 21% (23% among films), against a bar of 11% and 64% for predicting no change", "least_change_taken_as_resolved": "26%"}, "refractive index": {"bar": "missed, with an error in a change of 4.1% among films, against a bar of 3.5% and 19% for predicting no change", "least_change_taken_as_resolved": "7%"}, "dielectric constant κ": {"bar": "missed, with an error in a change of 37% (45% among films), against a bar of 15% and 90% for predicting no change", "least_change_taken_as_resolved": "57%"}, "Tauc gap": {"bar": "missed, with an error in a change of 23%, against a bar of 9% and 39% for predicting no change", "least_change_taken_as_resolved": "26%"}, "mean bond length": {"bar": "missed, with an error in a change of 2.7% among films, against a bar of 2% and 22% for predicting no change", "least_change_taken_as_resolved": "4%"}, "mean coordination number": {"bar": "missed, with an error in a change of 13% (15% among films), against a bar of 10% and 69% for predicting no change", "least_change_taken_as_resolved": "17%"}}}, "atoms_in_the_cell": {"Al": 21, "B": 17, "N": 20, "O": 37, "Si": 5}, "density_g_per_cm3": 2.828, "youngs_modulus_gpa": 160.337, "mean_coordination": 3.744, "mean_bond_length_angstrom": 1.684, "formation_energy_ev_per_atom": -2.244, "static_dielectric_constant": 7.738, "refractive_index": 1.772, "tauc_gap_ev": 5.367, "bulk_modulus_gpa": 116.46, "shear_modulus_gpa": 63.098, "electronic_dielectric_constant": 3.076, "hse06_gap_between_levels_at_gamma_ev": 5.146, "failures": [], "structure_from_the_learned_potential": {"cubic_cell_side_angstrom": 10.121, "positions_angstrom": {"Al": [[7.428, 1.85, 7.935], [4.987, 0.835, 7.976], [9.573, 5.961, 5.728], [0.932, 8.154, 7.569], [4.78, 2.178, 0.223], [5.466, 5.274, 0.416], [6.986, 8.788, 6.746], [9.514, 2.458, 3.359], [2.228, 6.302, 5.05], [7.151, 1.413, 4.171], [2.965, 9.696, 5.759], [6.046, 8.539, 9.621], [7.933, 8.613, 3.623], [1.662, 10.094, 0.797], [4.272, 1.951, 2.974], [8.725, 4.159, 0.986], [3.762, 3.611, 8.275], [1.176, 5.066, 2.169], [9.758, 9.921, 5.175], [6.525, 4.03, 2.975], [4.064, 4.96, 3.083]], "B": [[4.468, 7.133, 1.232], [4.977, 6.687, 6.368], [1.316, 4.332, 9.561], [3.305, 9.049, 8.619], [9.972, 9.788, 2.305], [6.437, 6.352, 3.537], [9.327, 4.84, 8.322], [2.16, 1.533, 8.898], [1.706, 1.678, 4.724], [7.941, 6.849, 9.088], [2.157, 2.751, 0.839], [0.112, 0.674, 7.74], [0.492, 7.648, 3.679], [1.272, 4.431, 7.116], [6.367, 0.151, 1.764], [7.572, 6.456, 1.495], [2.048, 3.732, 4.583]], "N": [[10.005, 4.732, 7.089], [5.493, 1.954, 4.427], [9.76, 8.879, 3.464], [1.937, 4.126, 0.725], [7.117, 5.022, 1.39], [2.344, 4.858, 3.634], [5.653, 5.398, 3.97], [7.275, 7.121, 2.795], [1.304, 1.779, 0.009], [2.977, 2.445, 4.54], [1.42, 0.406, 5.149], [0.079, 9.225, 0.997], [2.042, 4.305, 8.321], [9.928, 4.205, 9.532], [3.556, 1.77, 8.918], [8.329, 7.043, 0.396], [5.303, 7.055, 0.087], [8.05, 5.597, 8.408], [9.234, 1.502, 8.297], [1.916, 7.677, 3.771]], "O": [[3.934, 9.3, 4.372], [4.696, 9.284, 8.616], [0.65, 6.532, 1.382], [3.212, 2.147, 1.458], [1.462, 0.986, 7.859], [8.773, 1.246, 4.824], [1.926, 4.478, 5.864], [0.319, 7.502, 9.027], [4.154, 8.157, 2.044], [2.574, 9.204, 9.707], [4.098, 5.826, 1.579], [9.987, 9.579, 7.074], [3.738, 6.511, 5.87], [7.848, 5.718, 5.733], [4.063, 0.786, 6.444], [7.026, 10.087, 3.02], [5.394, 1.139, 1.68], [0.82, 2.8, 4.428], [9.829, 4.032, 2.382], [2.472, 10.018, 2.323], [0.873, 7.024, 6.257], [6.657, 0.389, 7.139], [9.985, 1.021, 2.453], [8.103, 8.816, 5.384], [2.662, 8.761, 7.393], [6.088, 1.683, 9.135], [9.969, 6.464, 4.071], [7.349, 8.005, 8.444], [8.522, 2.458, 0.556], [5.627, 7.878, 6.235], [6.706, 9.533, 0.728], [5.602, 5.655, 7.115], [4.844, 3.92, 9.671], [7.747, 2.842, 3.249], [7.24, 3.419, 7.155], [4.481, 3.272, 6.745], [4.935, 3.555, 2.364]], "Si": [[10.004, 7.621, 0.475], [4.345, 2.192, 5.587], [7.107, 5.033, 7.018], [9.76, 2.334, 9.668], [3.064, 8.759, 3.136]]}}, "structure_relaxed_by_dft": {"cubic_cell_side_angstrom": 10.116, "positions_angstrom": {"Al": [[7.418, 1.849, 7.924], [4.982, 0.839, 7.978], [9.574, 5.962, 5.725], [0.928, 8.151, 7.565], [4.781, 2.177, 0.223], [5.452, 5.271, 0.432], [6.98, 8.785, 6.739], [9.511, 2.454, 3.373], [2.203, 6.294, 5.036], [7.158, 1.411, 4.186], [2.971, 9.671, 5.764], [6.054, 8.539, 9.606], [7.939, 8.62, 3.614], [1.668, 10.09, 0.792], [4.275, 1.954, 2.971], [8.71, 4.134, 0.995], [3.757, 3.611, 8.28], [1.163, 5.066, 2.169], [9.762, 9.903, 5.175], [6.527, 4.044, 2.987], [4.064, 4.971, 3.092]], "B": [[4.478, 7.149, 1.223], [4.957, 6.69, 6.351], [1.3, 4.331, 9.563], [3.305, 9.03, 8.618], [9.974, 9.788, 2.303], [6.449, 6.37, 3.573], [9.304, 4.834, 8.318], [2.158, 1.53, 8.9], [1.707, 1.66, 4.724], [7.938, 6.846, 9.081], [2.155, 2.752, 0.851], [0.11, 0.685, 7.725], [0.514, 7.635, 3.658], [1.261, 4.432, 7.114], [6.383, 0.164, 1.752], [7.574, 6.457, 1.5], [2.043, 3.729, 4.576]], "N": [[9.99, 4.73, 7.088], [5.49, 1.921, 4.435], [9.774, 8.866, 3.459], [1.926, 4.121, 0.725], [7.114, 5.024, 1.393], [2.337, 4.842, 3.622], [5.654, 5.41, 3.977], [7.279, 7.127, 2.8], [1.298, 1.775, 0.014], [2.978, 2.436, 4.54], [1.425, 0.392, 5.156], [0.078, 9.231, 0.991], [2.032, 4.299, 8.322], [9.901, 4.196, 9.533], [3.553, 1.772, 8.924], [8.328, 7.04, 0.393], [5.307, 7.051, 0.078], [8.03, 5.599, 8.394], [9.226, 1.513, 8.276], [1.938, 7.667, 3.747]], "O": [[3.943, 9.298, 4.374], [4.694, 9.283, 8.621], [0.649, 6.54, 1.39], [3.217, 2.15, 1.467], [1.462, 1.004, 7.846], [8.784, 1.24, 4.825], [1.91, 4.484, 5.855], [0.32, 7.498, 9.019], [4.19, 8.18, 2.042], [2.567, 9.189, 9.702], [4.103, 5.844, 1.596], [9.98, 9.571, 7.078], [3.711, 6.522, 5.858], [7.85, 5.719, 5.716], [4.052, 0.775, 6.455], [7.046, 10.1, 3.009], [5.406, 1.154, 1.673], [0.818, 2.79, 4.429], [9.819, 4.023, 2.383], [2.474, 10.013, 2.318], [0.863, 7.039, 6.243], [6.651, 0.389, 7.132], [9.99, 1.031, 2.45], [8.1, 8.806, 5.379], [2.663, 8.745, 7.385], [6.085, 1.693, 9.126], [10.01, 6.43, 4.069], [7.35, 8.012, 8.424], [8.497, 2.435, 0.557], [5.617, 7.877, 6.229], [6.714, 9.537, 0.714], [5.583, 5.647, 7.089], [4.835, 3.921, 9.678], [7.742, 2.853, 3.274], [7.228, 3.419, 7.144], [4.466, 3.253, 6.749], [4.935, 3.562, 2.39]], "Si": [[9.994, 7.625, 0.471], [4.342, 2.172, 5.588], [7.096, 5.036, 7.001], [9.743, 2.323, 9.664], [3.082, 8.757, 3.126]]}}, "run_times": ["melt and quench on the learned potential PET-MAD-S 1.6 (with VASP's single points, to correct its pressure), 6 runs (98 to 100 atoms): 5,649 to 6,033 s each on 4 vCPUs (AMD EPYC).", "r²SCAN+rVV10 relaxation in VASP, 6 runs (98 to 100 atoms): 237 to 486 s each on 16 vCPUs (AMD EPYC, Intel Xeon).", "r²SCAN response to a field in VASP, 4 runs (98 to 100 atoms): 485 to 1,083 s each on 16 vCPUs (AMD EPYC, Intel Xeon).", "r²SCAN+rVV10 force constants in VASP, 4 runs (98 to 100 atoms): 467 to 598 s each on 16 vCPUs (AMD EPYC).", "r²SCAN+rVV10 elastic constants in VASP, 6 runs (98 to 100 atoms): 539 to 1,055 s each on 16 vCPUs (AMD EPYC, Intel Xeon).", "HSE06 levels in VASP, 4 runs (98 to 100 atoms): 101 to 133 s each on 16 vCPUs (AMD EPYC, Intel Xeon).", "r²SCAN optical spectrum in VASP, 4 runs (98 to 100 atoms): 388 to 506 s each on 16 vCPUs (AMD EPYC, Intel Xeon)."]}